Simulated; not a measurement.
{"formula": "Sc3AsTe2", "space_group": "C2/c", "property": "relaxed structure and formation energy", "method": {"name": "r²SCAN", "program": "dft", "known_error": "On compounds other than oxides and halides in our tests, it missed measured formation enthalpies by 0.06 eV per atom and volumes by 1.6% on average. Its competing phases and elements may have used any of our builds. Put on one zero, their energies agreed within 0.13 meV per atom in nine of ten, but about one magnetic run in fifty ended in another state."}, "notes": ["A learned potential took the relaxation's first steps, and DFT finished it. No distortion of lower symmetry was looked for, except any that an order of spins or orbitals brings, so the crystal may be unstable against one.", "The values with spin–orbit coupling rest on a further run, with no atom moved. All the others leave it out.", "The hull is built from a list of measured and predicted phases of these elements, in the same method. Most of those were relaxed by a learned potential and then loosely by DFT, which in a few left the potential's cell as it was.", "In our tests the cohesive energies of 22 transition metals missed by 0.4 eV per atom on average, and a compound carries its elements' errors in proportion.", "The states at the Fermi level are averaged over about 0.1 eV.", "A label such as Sc1 counts that element's sites, in the structure's order.", "The formation energy is relative to hcp Sc (ferromagnetic in r²SCAN, unlike the real metal; the moments lower that metal by about 40 meV per Sc atom), black As (not its usual form) and trigonal Te."], "structure": {"cell": {"a": 7.12, "b": 12.177, "c": 7.008, "beta": 109.81}, "sites": [["Sc", "4c", 0.25, 0.25, 0], ["Sc", "8f", 0.2081, 0.071, 0.4939], ["As", "4e", 0, 0.9091, 0.25], ["Te", "4e", 0, 0.259, 0.25], ["Te", "4e", 0, 0.5802, 0.25]], "relaxed_in": "r²SCAN", "before_relaxation": {"source": "a calculated one from the Alexandria database", "space_group": "C2/c", "cell": {"a": 7.144, "b": 12.184, "c": 7.011, "beta": 109.8}, "sites": [["Sc", "4c", 0.25, 0.25, 0], ["Sc", "8f", 0.2061, 0.0712, 0.4916], ["As", "4e", 0, 0.9079, 0.25], ["Te", "4e", 0, 0.2607, 0.25], ["Te", "4e", 0, 0.5792, 0.25]]}}, "values": {"formation_energy_eV_per_atom": -1.418, "energy_above_hull_meV_per_atom": 60, "cohesive_energy_eV_per_atom": 4.67, "band_gap_eV": 0.0, "states_at_fermi_level_per_eV_per_atom": 0.59, "unenhanced_sommerfeld_coefficient_mJ_per_K2_per_mol_of_atoms": 1.39, "density_g_per_cm3": 5.4, "volume_Å3_per_atom": 23.82, "magnetic_order": "none", "formation_energy_with_spin_orbit_eV_per_atom": -1.412, "band_gap_with_spin_orbit_eV": 0.0, "states_at_fermi_level_with_spin_orbit_per_eV_per_atom": 0.59, "dimensions_of_bonding": 3, "is_polar": false, "nearest_neighbours_Å": {"Sc–As": 2.7, "Sc–Te": 2.89}, "neighbours": {"Sc1": "2 As at 2.81 Å and 4 Te (2 at 2.89 and 2 at 2.90 Å) [ScAs₂Te₄ octahedron]", "Sc2": "2 As at 2.70 Å, 4 Te at 2.90 to 3.11 Å and 2 Sc at 3.46 and 3.69 Å [ScAs₂Te₄ octahedron, angles 81 to 100°]", "As": "6 Sc (4 at 2.70 and 2 at 2.81 Å)", "Te1": "6 Sc (2 at 2.89, 2 at 2.94 and 2 at 3.05 Å)", "Te2": "6 Sc (4 at 2.90 and 2 at 3.11 Å)"}, "lowest_mixture_of_other_formulas": [{"formula": "Sc2AsTe", "space_group": "P6_3/mmc", "share_of_atoms": 0.667, "formation_energy_eV_per_atom": -1.547, "structure_is_by_analogy": true}, {"formula": "ScTe", "space_group": "P6_3/mmc", "share_of_atoms": 0.333, "formation_energy_eV_per_atom": -1.342, "structure_is_from": "the Materials Project"}], "energy_above_that_mixture_meV_per_atom": 60}, "notes_on_the_results": {"notes": ["Through its 2 As and 4 Te, each Sc shares edges with 12 Sc, and corners with 6 Sc (Sc–As/Te–Sc 168 to 176°).", "Another structure of this formula, one from Alexandria in space group C2/m, lies 19 meV per atom below the crystal. That structure has a formation energy of −1.438 eV per atom and 23.9 Å³ per atom, and is listed with 12 atoms in its primitive cell. On its own mesh of k-points, that structure's gap is zero in r²SCAN.", "No lower state came from starting with parallel or opposed spins."]}, "run_times": {"relaxation_and_ground_state": ["The learned potential PET-MAD, first guess at the structure, which DFT may not use (12 atoms): 11 s on 4 vCPUs (AMD EPYC).", "r²SCAN single point, 3 runs (12 atoms): from 14 s (5×5×5 k-mesh, light settings) to 25 s (36 k-points, spin-polarised) on 4 vCPUs (AMD EPYC), summing to 55 s.", "r²SCAN single point, 10 runs: from 12 s to 22 s (both of those: 12 atoms, 5×5×5 k-mesh, spin-polarised, light settings) on 16 vCPUs (AMD EPYC), summing to 2.9 min.", "r²SCAN relaxation (12 atoms, 135 k-points, 4 steps): 12 s on 16 vCPUs (AMD EPYC).", "r²SCAN single point with band energies (12 atoms, 180 k-points, bands at 230 k-points): 19 s on 16 vCPUs (AMD EPYC).", "r²SCAN single point with density of states (12 atoms, 4×4×4 k-mesh, 8×8×8 k-mesh for the density of states): 12 s on 16 vCPUs (AMD EPYC).", "r²SCAN+SOC single point with density of states (12 atoms, 4×4×4 k-mesh, 8×8×8 k-mesh for the density of states): 48 s on 16 vCPUs (AMD EPYC).", "Together these used 75 vCPU-minutes."]}}